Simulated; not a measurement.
{"formula": "ScPdCu", "space_group": "I4mm", "property": "electric field gradients and quadrupole couplings", "method": {"name": "r²SCAN", "program": "our DFT code", "known_error": "In our tests on 74 crystals, 83 quadrupole couplings of various elements lay typically 10% from the measured ones, and within 25% four times in five, though small ones can be far off."}, "notes": ["The gradients are for atoms at rest. Vzz is the tensor's principal value of largest size. A coupling is the size of eQVzz/h, for the isotope's tabulated quadrupole moment Q (Stone, IAEA, INDC(NDS)-0833, 2021).", "The gradient at Pd is what is left of large parts that cancel. In our repeats of gradients over 0.3 × 10²¹ V/m² that passed our other checks, our DFT code's and VASP's sizes differed by over a quarter at 3 of 36 sites of Pd and 12 of 55 of Pt."], "caution": "Some of these results are doubtful; see the notes after them.", "structure": {"cell": {"a": 3.35, "c": 8.466}, "sites": [["Sc", "2a", 0, 0, 0], ["Pd", "2a", 0, 0, 0.3324], ["Cu", "2a", 0, 0, 0.6708]], "relaxed_in": "r²SCAN", "starting_structure": "a calculated one from the Alexandria database"}, "values": {"sites": {"Sc": {"Vzz_1e21_V_per_m2": 0.26, "asymmetry": 0.0, "isotope": "45Sc", "quadrupole_coupling_size_MHz": 1.4, "highest_NQR_line_MHz": 0.301}, "Pd": {"Vzz_1e21_V_per_m2": -4.13, "asymmetry": 0.0, "isotope": "105Pd", "quadrupole_coupling_size_MHz": 65.9, "highest_NQR_line_MHz": 19.8}, "Cu": {"Vzz_1e21_V_per_m2": -1.74, "asymmetry": 0.0, "Vzz_axis": "along c (along its bonds to Pd and Sc)", "isotope": "63Cu", "quadrupole_coupling_size_MHz": 9.25, "highest_NQR_line_MHz": 4.62}}}, "ground_state": {"method": "r²SCAN", "program": "our DFT code", "energy_above_hull_meV_per_atom": 62, "magnetic_order": "none"}, "notes_on_the_results": {"notes": ["By Löwdin's projections, Cu's d orbitals hold 9.74 electrons, and dxy + dx²−y² − (dxz + dyz)/2 − dz² is +0.01, with z along the axis of Vzz. These counts move charge from anions to cations, so they compare only between sites with like neighbours, and to about 0.03 electron. A positive imbalance makes Vzz more positive, but uneven p orbitals, which aren't counted, often outweigh it.", "At Sc and Pd, a coarser mesh of k-points may change the gradient by up to a quarter, or by 0.04 × 10²¹ V/m² where it is small."]}, "run_times": {"this_property": ["Our DFT code, r²SCAN single point with electric field gradients (3 atoms, 21,952 k-points): 34 s on 16 vCPUs (Intel Xeon).", "Our DFT code, r²SCAN single point with electric field gradients (3 atoms, 9,000 k-points): 44 s on 4 vCPUs (Intel Xeon).", "Our DFT code, r²SCAN single point (3 atoms, 4,608 k-points): 24 s on 4 vCPUs (Intel Xeon).", "Together these used 14 vCPU-minutes."]}}